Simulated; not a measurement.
{"conductor": "NiSi (MnP type)", "space_group": "Pnma", "boundary": "(111) twin boundary", "disorientation_deg": 83, "guest": "P in place of Ni", "series": ["The resistance that guests add to the (111) twin boundary of NiSi (MnP type)", "The resistance that P adds to conductors' grain boundaries"], "method": "Landauer transmission at zero bias between two semi-infinite perfect crystals, from plane-wave PAW DFT in our DFT code, in r²SCAN, PBEsol and LAK (the meta-GGA of Lebeda, Aschebrock and Kümmel), all on one structure. The junction's potential comes from a slab of 160 atoms, with about 15 Å or more of each crystal, k-points that span 38 Å or more, a Gaussian smearing of 0.1 eV and no search for lower electronic states. Each crystal's potential comes from a bulk run of its own. The plane waves fade out smoothly around 480 eV in r²SCAN, 360 eV in PBEsol and 570 eV in LAK. The conductance per area, G, is averaged over the electrons' energies at 300 K, with the atoms at rest, and is summed over 839 inequivalent k-points in r²SCAN, which the program refined. With G₁ and G₂ the perfect crystals' ballistic conductances, the specific resistance is 1/G − (1/G₁ + 1/G₂)/2, a formula that takes the arriving electrons' directions to be randomised. 1 fΩ m² is 10⁻¹⁵ Ω m². Those sizes and methods are of the cell with 2.63 guests per nm². The clean boundary has the same cutoffs, in its own repeat.", "structure_found_by": "The clean boundary is flat, ordered and at 0 K. 1,863 trials on interatomic potentials, ranked by the learned potential PET-MAD, proposed its forms, at the crystal's own composition. r²SCAN relaxed the best in a periodic bicrystal, whose boundaries are about 13 Å apart, and this is the lowest that ended soundly, or the simplest that ties with it. It was then set between two perfect crystals at r²SCAN's lattice, which were held at the offset of that bicrystal's grains, and r²SCAN relaxed the 20 Å between them again, in a slab with about 7 Å or more of each. At 0.88 guests per nm², a learned potential proposed the guest's sites, r²SCAN relaxed 6 of them, and the lowest sound one was taken. Each denser cell starts from that site in a smaller repeat, with no new search, so it needn't be the lowest form at its coverage, and whether it would form wasn't calculated. Every cell was relaxed as a bicrystal with guests at one of its two boundaries, whose grains could part and slide, and then between perfect crystals as the clean one was. The guests are an ordered array, and not a random one. The dilute guest had no moment over 0.1 μB, so no cell has spin.", "tests": "On 15 ordered grain boundaries in 11 conductors, 25 Å of each crystal in the slab changed the resistance by at most 0.5%. Relaxing a region about 10 Å thicker around each of those boundaries changed its resistance by at most 2%. As a second code, SIESTA with TBtrans repeated 200 of our smaller ordered boundaries in PBEsol, on the same structures and by the same formula. Of those, 95 had a guest, and 183 were drawn at random. It gave no result on 2 more. Our DFT code's whole resistance differed from SIESTA's by a median 1.3%, and by at most 20%. In seven null tests, in which the guest was the host's own atom in a shaken supercell, the resistance came within 1.5% of the clean boundary's, and our margin for a real change is twice that. Without the refined run, what the guests add in the main method moved by a median 0.2% of the clean boundary's resistance, and by at most 3%, in 51 cells of 19 cases. A null test at copper's coherent twin was then 3.6% off, so without that run the margin is 7% at a boundary that reflects under a tenth.", "lab_check": "We found no usable measurement of what a known amount of an impurity adds to a boundary's resistance. On elemental metals' clean boundaries this method missed its lab check, as in earlier studies, since real polycrystals resisted up to several times as much.", "the_dilute_site": {"about": "In r²SCAN, PBEsol and RPBE, on r²SCAN's structures, scaled to each method's lattice, at a fixed length and at 0 K. A negative energy favours the boundary over the guest's lowest such site in the bulk. In 20 tests, twice the area moved such an energy by about 0.04 eV on average (3 to 6% of the mean size), and by 0.2 eV at most. The lab check above isn't of these energies.", "sort": "in place of Ni", "distance_from_the_boundary's_plane_A": 0.0}, "by_coverage": [{"guests_per_nm2": 0.88, "guests'_spacing_along_their_rows_and_between_those_A": [10.1, 11.3], "doubts": ["Some of these results are doubtful; see the notes after them."], "results": {"r²SCAN": {"specific_resistance_fOhm_m2": 1.41, "conductance_per_fOhm_m2": 0.3281, "perfect_crystal's_ballistic_conductance_per_fOhm_m2": 0.612, "percent_of_channels_reflected": 46.4, "program's_estimate_of_the_k_sum's_error_in_the_conductance_percent": 0.7}, "PBEsol": {"specific_resistance_fOhm_m2": 1.36, "conductance_per_fOhm_m2": 0.337, "perfect_crystal's_ballistic_conductance_per_fOhm_m2": 0.621, "percent_of_channels_reflected": 45.8, "program's_estimate_of_the_k_sum's_error_in_the_conductance_percent": 0.7}, "LAK": {"specific_resistance_fOhm_m2": 1.47, "conductance_per_fOhm_m2": 0.3209, "perfect_crystal's_ballistic_conductance_per_fOhm_m2": 0.607, "percent_of_channels_reflected": 47.1, "program's_estimate_of_the_k_sum's_error_in_the_conductance_percent": 0.7}}, "clean_boundary's_specific_resistance_fOhm_m2": {"r²SCAN": 1.55, "PBEsol": 1.47, "LAK": 1.63}, "added_resistance_fOhm_m2": {"r²SCAN": -0.14, "PBEsol": -0.11, "LAK": -0.16}, "added_as_percent_of_the_clean": {"r²SCAN": -9, "PBEsol": -8, "LAK": -10}, "agreement": "All 3 methods with a value have it lower the resistance, by 8% to 10%.", "in_r²SCAN": {"guest's_neighbours_within_1.25_times_its_shortest_bonds_A": {"Ni": [2.24, 2.24], "Si": [2.36, 2.36, 2.45, 2.45]}, "widening_over_the_clean_boundary_A": 0.09, "grains'_slide_from_the_start_A": 0.0, "largest_change_in_a_distance_under_3.5_A_from_the_start_A": 0.04, "guest's_Bader_charge_e": "left out, as the program doubted its basins"}, "notes_on_the_results": {"doubts": ["In r²SCAN and PBEsol and LAK this cell or the clean one lacks the second, refined self-consistent run, so their difference is less sure."]}}, {"guests_per_nm2": 2.63, "guests'_spacing_along_their_rows_and_between_those_A": [6.1, 6.2], "doubts": ["Some of these results are doubtful; see the notes after them."], "results": {"r²SCAN": {"specific_resistance_fOhm_m2": 1.64, "conductance_per_fOhm_m2": 0.3055, "perfect_crystal's_ballistic_conductance_per_fOhm_m2": 0.612, "percent_of_channels_reflected": 50.1, "program's_estimate_of_the_k_sum's_error_in_the_conductance_percent": 0.7}, "PBEsol": {"specific_resistance_fOhm_m2": 1.59, "conductance_per_fOhm_m2": 0.3124, "perfect_crystal's_ballistic_conductance_per_fOhm_m2": 0.621, "percent_of_channels_reflected": 49.7, "program's_estimate_of_the_k_sum's_error_in_the_conductance_percent": 0.6}, "LAK": {"specific_resistance_fOhm_m2": 1.68, "conductance_per_fOhm_m2": 0.3007, "perfect_crystal's_ballistic_conductance_per_fOhm_m2": 0.607, "percent_of_channels_reflected": 50.5, "program's_estimate_of_the_k_sum's_error_in_the_conductance_percent": 0.6}}, "clean_boundary's_specific_resistance_fOhm_m2": {"r²SCAN": 1.55, "PBEsol": 1.47, "LAK": 1.63}, "added_resistance_fOhm_m2": {"r²SCAN": 0.09, "PBEsol": 0.12, "LAK": 0.05}, "added_as_percent_of_the_clean": {"r²SCAN": 5, "PBEsol": 8, "LAK": 3}, "agreement": "All 3 methods with a value have it raise the resistance, by 3% to 8%.", "in_r²SCAN": {"guest's_neighbours_within_1.25_times_its_shortest_bonds_A": {"Ni": [2.24, 2.24], "Si": [2.37, 2.37, 2.46, 2.46]}, "widening_over_the_clean_boundary_A": 0.27, "grains'_slide_from_the_start_A": 0.0, "largest_change_in_a_distance_under_3.5_A_from_the_start_A": 0.3, "guest's_Bader_charge_e": -0.92}, "notes_on_the_results": {"doubts": ["In r²SCAN and PBEsol and LAK this cell or the clean one lacks the second, refined self-consistent run, so their difference is less sure."]}}], "the_boundary": {"about": "In r²SCAN, for the clean boundary in the periodic bicrystal. A bond joins unlike atoms within 2.94 Å. An atom is disturbed if its neighbours lie, as a root mean square, over a tenth of the shortest bond from their places in either grain.", "lattice_constants_A": [5.111, 3.345, 5.569], "energy_J_m2": 0.748, "excess_volume_A3_per_A2": 0.21, "repeat's_area_A2": 38.1, "the_boundary's_plane_is": "a mirror", "disturbed_atoms_per_nm2": 36.8, "net_bonds_missing_per_nm2": 10.5, "shortest_distances_A": {"bicrystal": {"Ni–Ni": 2.59, "Ni–Si": 2.23, "Si–Si": 2.27}, "bulk": {"Ni–Ni": 2.64, "Ni–Si": 2.26, "Si–Si": 2.65}}}, "structure_at_2.63_guests_per_nm2": {"guest's_place_among_the_atoms_between_counted_from_0": 32, "repeat_in_the_plane_A": [[6.1081, 0.0, 0.0], [-1.8314, 6.2326, 0.0]], "lower_crystal": {"fills_the_heights_below_A": 2.605, "vectors_A": [[6.1081, 0.0, 0.0], [-1.8314, 6.2326, 0.0], [-1.8314, 1.2567, 2.5006]], "atoms_A": [["Ni", -0.72, -0.006, 2.471], ["Ni", 0.437, 3.72, 3.683], ["Ni", 2.575, 3.74, 5.239], ["Ni", 1.418, 0.015, 4.027], ["Si", 0.012, 3.223, 1.385], ["Si", -0.295, 1.542, 4.241], ["Si", 1.843, 0.512, 6.325], ["Si", 2.15, 2.193, 3.468]]}, "atoms_between_A": [["Ni", 4.407, 2.48, 2.737], ["Si", 2.15, 2.184, 3.469], ["Ni", 0.44, 3.715, 3.684], ["Si", 1.847, 5.48, 3.823], ["Si", 4.292, 4.476, 3.882], ["Ni", 1.421, 0.009, 4.03], ["Si", -0.294, 1.536, 4.24], ["Ni", 3.558, 1.24, 4.974], ["Ni", 2.58, 3.732, 5.234], ["Si", 0.321, 3.443, 5.967], ["Ni", -1.394, 4.965, 6.188], ["Si", 1.843, 0.497, 6.324], ["Si", 2.462, 5.724, 6.395], ["Ni", 5.693, 1.268, 6.53], ["Si", 3.984, 2.793, 6.739], ["Ni", 1.73, 2.496, 7.456], ["Ni", 0.745, 4.973, 7.744], ["Si", 4.604, 4.672, 8.493], ["Ni", 2.878, 6.206, 8.69], ["Si", 0.022, 1.75, 8.831], ["Si", 2.457, 0.748, 8.871], ["Ni", 3.874, 2.506, 9.018], ["Si", 2.14, 4.018, 9.233], ["Ni", -0.142, 3.694, 10.063], ["Ni", 0.728, 0.001, 10.186], ["Si", 2.765, 5.946, 11.011], ["Ni", 2.817, 1.162, 11.137], ["Si", 4.297, 2.833, 11.346], ["Ni", 2.038, 3.685, 11.474], ["Si", 0.609, 1.907, 11.505], ["Si", 0.323, 5.266, 11.68], ["Ni", 4.977, 1.205, 12.843], ["P", 3.593, 4.531, 12.844], ["Si", 0.324, 5.264, 14.007], ["Si", 0.609, 1.906, 14.182], ["Ni", 2.039, 3.683, 14.213], ["Si", 4.297, 2.832, 14.341], ["Ni", 2.817, 1.161, 14.55], ["Si", 2.766, 5.945, 14.675], ["Ni", 0.729, -0.001, 15.501], ["Ni", -0.142, 3.692, 15.624], ["Si", 2.141, 4.017, 16.454], ["Ni", 3.875, 2.504, 16.669], ["Si", 2.458, 0.746, 16.816], ["Si", 0.023, 1.748, 16.856], ["Ni", 2.88, 6.204, 16.996], ["Si", 4.605, 4.67, 17.194], ["Ni", 0.746, 4.971, 17.943], ["Ni", 1.731, 2.494, 18.231], ["Si", 3.986, 2.79, 18.948], ["Ni", 5.694, 1.266, 19.157], ["Si", 2.464, 5.722, 19.291], ["Si", 1.845, 0.495, 19.363], ["Ni", -1.392, 4.963, 19.499], ["Si", 0.323, 3.441, 19.72], ["Ni", 2.582, 3.729, 20.453], ["Ni", 3.56, 1.238, 20.713], ["Si", -0.293, 1.533, 21.446], ["Ni", 1.423, 0.006, 21.657], ["Si", 4.294, 4.474, 21.805], ["Si", 1.848, 5.477, 21.864], ["Ni", 0.441, 3.712, 22.003], ["Si", 2.152, 2.182, 22.218], ["Ni", 4.409, 2.477, 22.95]], "upper_crystal": {"fills_the_heights_above_A": 23.082, "vectors_A": [[-6.1081, 0.0, 0.0], [1.8314, -6.2326, 0.0], [1.8314, -1.2567, 2.5006]], "atoms_A": [["Ni", 5.022, 6.251, 15.447], ["Ni", 3.865, 2.525, 16.659], ["Ni", 1.727, 2.505, 18.214], ["Ni", 2.884, 6.23, 17.003], ["Si", 4.29, 3.023, 14.36], ["Si", 4.597, 4.703, 17.217], ["Si", 2.459, 5.733, 19.301], ["Si", 2.152, 4.053, 16.444]]}}, "run_times": ["r²SCAN relaxation between two leads, in our DFT code (110 atoms): 18 s on one H200.", "r²SCAN relaxation of a bicrystal and its third vector, in our DFT code, 4 runs (80 to 240 atoms): 52 to 182 s each on 32 vCPUs (AMD EPYC, AMD EPYC 9755).", "r²SCAN relaxation between two leads, in our DFT code, 2 runs (110 to 330 atoms): 104 to 505 s each on 32 vCPUs (AMD EPYC).", "r²SCAN transmission in our DFT code (480 atoms): 919 s on one H100.", "PBEsol transmission in our DFT code (480 atoms): 604 s on one H100.", "LAK transmission in our DFT code (480 atoms): 1,659 s on one H100.", "r²SCAN transmission in our DFT code, 2 runs (160 atoms): 1,981 to 1,984 s each on 32 vCPUs (AMD EPYC, AMD EPYC 9755).", "PBEsol transmission in our DFT code, 2 runs (160 atoms): 1,133 to 2,004 s each on 32 vCPUs (AMD EPYC, Intel Xeon).", "LAK transmission in our DFT code, 2 runs (160 atoms): 2,350 to 3,006 s each on 32 vCPUs (AMD EPYC, AMD EPYC 9755)."]}